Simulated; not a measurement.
{"formula": "CuI", "space_group": "P4/nmm", "property": "spin–orbit splittings at the band edges", "method": {"name": "r²SCAN with spin–orbit coupling", "program": "dft", "known_error": "In our tests on 11 semiconductors with no atom heavier than tellurium, r²SCAN's split-off energies were typically 5% under the measured ones (in Carrier and Wei, arXiv:cond-mat/0403409), while its gaps are usually too narrow, and its spin splittings have had only one test against measurement (Sakano et al., arXiv:1205.3005)."}, "notes": ["The bands, and so the gap, were made self-consistent with spin–orbit coupling, with no atom moved.", "The crystal has an inversion, which with time reversal keeps every level twofold, so no band's spins are split.", "The remaining notes are on the crystal's structure and ground state.", "r²SCAN binds monovalent Cu in halides too weakly against divalent Cu and the metal, by 0.3 to 0.5 eV for each Cu atom in our tests against measurement. So it makes the real CuCl, CuBr and CuI unstable, and halides with less Cu too stable.", "r²SCAN+rVV10 puts Cu's and Ag's filled d levels too high, so such a compound's gap is typically 1 to 2 eV too narrow, and can close.", "With spin–orbit coupling a gap in r²SCAN+rVV10 is usually too narrow, so it needn't be nearer the real one than the gap without."], "caution": "Some of these results are doubtful; see the notes after them.", "structure": {"origin_choice": 2, "cell": {"a": 4.055, "c": 6.353}, "sites": [["Cu", "2a", 0.75, 0.25, 0], ["I", "2c", 0.25, 0.25, 0.2665]], "relaxed_in": "r²SCAN+rVV10", "starting_structure": "a calculated one from the Materials Project"}, "values": {"r²SCAN_gap_without_the_coupling_eV": 2.08, "r²SCAN_gap_with_the_coupling_eV": 1.88, "valence_top_at": "Γ", "conduction_bottom_at": "Γ", "valence_spin_splitting_meV": 0, "valence_spin_splitting_coefficient_α_eV_Å": 0, "conduction_spin_splitting_meV": 0, "conduction_spin_splitting_coefficient_α_eV_Å": 0}, "measured": ["Measured on CuI (sphalerite, F-43m): band gap 3.06 eV (298 K).", "Measured on CuI (F-43m): band gap 3.1 eV (approximate value).", "Measured on CuI (zincblende, F-43m): band gap 3.12 eV (direct, T up to about 10 K)."], "ground_state": {"method": "r²SCAN+rVV10", "program": "dft", "energy_above_hull_meV_per_atom": 27, "magnetic_order": "none"}, "notes_on_the_results": {"notes": ["Without the coupling, the valence edge at Γ has three levels within 879 meV. With it, the second pair of levels there lies 291 meV lower than the first, and the third 1.14 eV lower. The closest fit to one threefold level has a split-off energy of 538 meV. That doesn't count as a value, since levels so far apart may be unrelated, and fit by chance.", "Without the coupling, the conduction edge isn't a threefold level that lies clear of the other bands, so it gets no split-off energy.", "The remaining notes are on the crystal's structure and ground state.", "Another structure of this formula, one from the Materials Project in space group P3m1, lies 13 meV per atom below the crystal."]}, "run_times": {"this_property": ["r²SCAN single point, 2 runs (4 atoms): 6 s (96 k-points) and 8 s (384 k-points) on 4 vCPUs (AMD EPYC).", "r²SCAN single point with band energies, 2 runs (4 atoms, 96 k-points): 6 s (bands at 13 k-points) and 8 s (bands at 78 k-points) on 4 vCPUs (AMD EPYC).", "r²SCAN+SOC single point with band energies (4 atoms, 96 k-points, with a search for the band edges over many further k-points): 5 s on 16 vCPUs (AMD EPYC).", "Together these used 3.2 vCPU-minutes."]}}